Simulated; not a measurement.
{"property": "hyperfine couplings of a paramagnetic defect, as ESR and ENDOR would see them", "host": "diamond", "formula": "C", "defect": "Al on a site of C next to a vacancy of C", "symbol": "Al_C–v_C", "charge": -2, "spin_S": "1/2", "method": "Every coupling is calculated by DFT, and not measured, in the plane-wave PAW program VASP 6.6.1 (a patched build), with the tensors as in Szász, Hornos, Marsman and Gali (Phys. Rev. B 88, 075202). Each is under its method's name: the screened hybrid HSE06; DD-PBE0, an unscreened hybrid with a share of 1/ε∞ = 0.173 of exact exchange (with ε∞ from r²SCAN in our DFT code); the meta-GGA r²SCAN; or the GGA PBEsol. With less exact exchange a trapped carrier tends to spread further. The cell has 216 sites, on r²SCAN's lattice from our DFT code, with the Γ point alone, a cutoff of 400 eV and the PAW files Al_GW and C. The starting structure and the spin came from an earlier search over sites, shapes and spins, in r²SCAN and HSE06 in our DFT code. That state was first relaxed more tightly in HSE06 in that program. HSE06 relaxed it at that spin, aiming at forces under 0.05 eV/Å. Each method was then made self-consistent at that one structure and spin, from HSE06's orbitals. The contact term includes VASP's perturbative term for the core's polarisation at C, which VASP finds with a GGA's potential in every method. It leaves out the frozen core's polarisation at Al. The calculation is scalar-relativistic, with no spin–orbit coupling, and so has no g shift and no orbital term. It has no vibrations either. Nuclear spins, moments and abundances are from EasySpin's table, after Stone (IAEA INDC(NDS)-0658 and 0650).", "lab_check": "For nuclei other than transition-metal guests' own, the method passed its check against 73 measured couplings of 45 centres: HSE06's median error in a coupling's size was 7%, with 65 within 30%. DD-PBE0's was 7%, r²SCAN's 10% and PBEsol's 19%. HSE06's median error in 16 measured quadrupole couplings' sizes was 8%, and 58 of 71 centres had the point group of their source's model. Signs weren't checked, and many of the measured values were read from abstracts or from others' tables. Another 8 measured centres have no finished calculation.", "known_error": "In tests in HSE06 on a few centres, the largest coupling of the atom with the most spin changed by up to 7% in a cell twice as large (5 centres, in SiC, AlN, Si₃N₄ and HfO₂), by up to 3% with a higher cutoff and finer grids (9 centres), and by under 1% when relaxed further (10). In the first two of those tests, weaker couplings changed by up to 11% and 6%. All of those were at the Γ point. For five more centres in smaller cells of InGaZnO₄, In₂O₃ and ZnO, three of them at a mean-value point, the higher cutoff and finer grids changed none by over 4%. In narrower gaps the spin reaches further, and the errors are larger: for Se⁺ in Si, in PBEsol, 512 sites on a mesh changed the nearest Si's coupling by about 20%, and a weaker one by over a factor of two. Each PAW file was tested on a few small radicals or free ions, against all-electron X2C in PySCF in the same functional, with the coupling's operator by our own code. Each isotope below has VASP's error in a for the worst test with s-like spin, and for the worst with pure p or d spin, whose a comes from polarisation alone, where there was such a test. Those errors are percentages of the all-electron HSE06 value, and a positive one lies on the side away from zero. With p or d spin, much of r²SCAN's and PBEsol's difference from HSE06 in a is this error in the core's treatment, so b and the atoms' spins compare the functionals more fairly. The field gradients weren't tested in that way. Quadrupole couplings of B, Zn, Ga, Ge and In may be somewhat off. Searching 61 defects again, with three times the random moves, found a lower state at 7 of their 183 stable charges (4%).", "definitions": "Couplings are for H = S·A·I, with the state's whole spin S, and include the sign of the isotope's magnetic moment. The isotropic part a is the contact term. The axial part b is half of the dipolar principal value of largest size, so an axial tensor has a + 2b along its axis and a − b across it. At g = 2, 28.0 MHz splits a line by 1 mT. Vzz is the electric field gradient's principal value of largest size, and η is |Vxx − Vyy|/|Vzz|. In the methods other than HSE06, b and Vzz are from the principal values whose axes lie nearest to HSE06's. An atom's spin is the net spin, in electrons, of all the space that is nearer to it than to any other atom, so a vacancy's is shared among its neighbours. The parts by angular momentum are those within its PAW sphere, which misses much of a diffuse orbital and can take in some of a neighbour's. Places are in Å from the defect's middle. They and the axes are in the Cartesian frame of the primitive cell below. A small v is a vacancy.", "notes": ["In PBEsol a level is partly filled, or a filled one lies above an empty one, so there the state isn't a gapped ground state at this spin.", "The quadrupole coupling of Al may be somewhat too small, through its PAW file.", "The energy changes little in HSE06 as the spin is shared otherwise among its atoms, so a real centre may share it otherwise, or show an average."], "structure_in_HSE06": {"in_words": "One Al lies about midway between a 4-fold site of C and a 4-fold site of C, both empty, with 6 C at 2.00 to 2.03 Å.", "atoms_as_element_x_y_z_spin": ["Al 0.00 0.00 0.00 0.02", "C -1.37 -0.55 -1.35 0.06", "C 1.37 0.55 1.35 0.06", "C 0.55 1.37 -1.35 0.06", "C -0.55 -1.37 1.35 0.06", "C -1.38 1.38 0.55 0.25", "C 1.38 -1.38 -0.55 0.25"]}, "spin_on_all_atoms_by_element": {"HSE06": {"Al": 0.02, "C": 0.98}, "DD-PBE0": {"Al": 0.03, "C": 0.98}, "r²SCAN": {"Al": 0.02, "C": 0.97}, "PBEsol": {"Al": 0.04, "C": 0.96}}, "isotopes": {"²⁷Al": {"I": "5/2", "γ/2π_MHz/T": 11.103, "Q_barn": 0.1466, "natural_abundance_percent": 100.0, "tests_on_radicals": {"with s-like spin": {"all_electron_a_in_HSE06_MHz": 640, "VASP's_error_percent": {"HSE06": -1, "r²SCAN": -5, "PBEsol": 0}}, "with pure p spin": {"all_electron_a_in_HSE06_MHz": -118, "VASP's_error_percent": {"HSE06": 4, "r²SCAN": 11, "PBEsol": -4}}, "VASP's_error_in_b_in_HSE06_percent": 0}}, "¹³C": {"I": "1/2", "γ/2π_MHz/T": 10.708, "natural_abundance_percent": 1.07, "tests_on_radicals": {"with s-like spin": {"all_electron_a_in_HSE06_MHz": 288, "VASP's_error_percent": {"HSE06": 1, "r²SCAN": 9, "PBEsol": 5}}, "with pure p spin": {"all_electron_a_in_HSE06_MHz": 83.2, "VASP's_error_percent": {"HSE06": 5, "r²SCAN": 40, "PBEsol": 19}}, "VASP's_error_in_b_in_HSE06_percent": 3}}}, "about_the_shells": "No symmetry was imposed on the runs. The approximate point group has those of the crystal's operations that keep the nearby atoms within 0.07 Å (0.2 Å in a flexible network, if its bonds match), and the main spins and their couplings within 15%, in HSE06 or on a mesh if one was run. Spins and tensors are averaged over it, since the supercell and its k-point often have less symmetry than the defect. Where they split like nuclei by more than that, the group found is too low. A shell is the nuclei of one element that lie about as far from the defect's middle and whose principal values match within about 5% of the largest, by symmetry or by chance. Its values are their mean, and its place, neighbours and axis are those of one of them. Only the defect's own atoms, those with the most spin and the most strongly coupled are given, and none that lies nearly as close to the defect's image in the next cell. The values are for one frozen structure, whose spin can be gathered on fewer atoms than ESR finds. A real centre that hops or tunnels between like distortions shows their average, and one on another of the host's sites may differ.", "approximate_point_group": "C2h", "shells": [{"nucleus": "²⁷Al", "count": 1, "role": "the defect's own", "place_Å": "0.00 0.00 0.00", "from_the_nearest_atom_with_the_most_spin_Å": 2.03, "neighbours": "6 C at 2.00 to 2.03 Å", "spin_on_each_atom": {"HSE06": 0.021, "DD-PBE0": 0.025, "r²SCAN": 0.024, "PBEsol": 0.037}, "spin_in_its_sphere_in_HSE06": {"s": -0.008, "p": -0.016, "d": 0.045}, "isotropic_a_MHz": {"HSE06": -75.2, "DD-PBE0": -64.6, "r²SCAN": -56.9, "PBEsol": -32.4}, "axial_b_MHz": {"HSE06": -1.99, "DD-PBE0": -1.57, "r²SCAN": -1.21, "PBEsol": -0.55}, "principal_values_in_HSE06_MHz": [-79.2, -74.7, -71.8], "axis_of_b_in_HSE06": "-0.52 0.52 0.68", "quadrupole_coupling_eQVzz/h_MHz": {"HSE06": 3.15, "DD-PBE0": 3.23, "r²SCAN": 3.24, "PBEsol": 2.85}, "η_in_HSE06": 0.28}, {"nucleus": "¹³C", "count": 2, "role": "the one with the most spin in HSE06", "place_Å": "-1.38 1.38 0.55", "neighbours": "3 C at 1.51 to 1.52 Å and 1 Al at 2.03 Å", "spin_on_each_atom": {"HSE06": 0.251, "DD-PBE0": 0.243, "r²SCAN": 0.237, "PBEsol": 0.187}, "spin_in_its_sphere_in_HSE06": {"s": 0.019, "p": 0.157}, "isotropic_a_MHz": {"HSE06": 106, "DD-PBE0": 99.3, "r²SCAN": 104, "PBEsol": 68.8}, "core's_part_of_a_in_HSE06_MHz": -32.2, "axial_b_MHz": {"HSE06": 28.8, "DD-PBE0": 27.9, "r²SCAN": 27.8, "PBEsol": 21.0}, "principal_values_in_HSE06_MHz": [163, 77.4, 76.6], "axis_of_b_in_HSE06": "-0.57 0.57 0.58"}, {"nucleus": "¹³C", "count": 4, "place_Å": "-1.37 -0.55 -1.35", "from_the_nearest_atom_with_the_most_spin_Å": 2.71, "neighbours": "3 C at 1.50 to 1.53 Å and 1 Al at 2.00 Å", "spin_on_each_atom": {"HSE06": 0.058, "DD-PBE0": 0.057, "r²SCAN": 0.056, "PBEsol": 0.072}, "spin_in_its_sphere_in_HSE06": {"s": 0.004, "p": 0.036}, "isotropic_a_MHz": {"HSE06": 24.3, "DD-PBE0": 22.8, "r²SCAN": 23.0, "PBEsol": 27.2}, "core's_part_of_a_in_HSE06_MHz": -7.24, "axial_b_MHz": {"HSE06": 6.78, "DD-PBE0": 6.65, "r²SCAN": 6.68, "PBEsol": 8.0}, "principal_values_in_HSE06_MHz": [37.8, 17.6, 17.4], "axis_of_b_in_HSE06": "0.48 0.58 0.65"}, {"nucleus": "¹³C", "count": 4, "place_Å": "-3.14 1.33 2.25", "from_the_nearest_atom_with_the_most_spin_Å": 2.44, "neighbours": "4 C at 1.53 to 1.55 Å", "spin_on_each_atom": {"HSE06": 0.017, "DD-PBE0": 0.017, "r²SCAN": 0.018, "PBEsol": 0.014}, "spin_in_its_sphere_in_HSE06": {"s": 0.002, "p": 0.012}, "isotropic_a_MHz": {"HSE06": 11.4, "DD-PBE0": 11.1, "r²SCAN": 12.7, "PBEsol": 8.58}, "core's_part_of_a_in_HSE06_MHz": -2.39, "axial_b_MHz": {"HSE06": 2.46, "DD-PBE0": 2.43, "r²SCAN": 2.63, "PBEsol": 1.97}, "principal_values_in_HSE06_MHz": [16.3, 9.02, 8.91], "axis_of_b_in_HSE06": "0.62 -0.50 -0.61"}, {"nucleus": "¹³C", "count": 2, "place_Å": "3.11 -3.11 -0.45", "from_the_nearest_atom_with_the_most_spin_Å": 2.46, "neighbours": "4 C at 1.54 to 1.55 Å", "spin_on_each_atom": {"HSE06": 0.015, "DD-PBE0": 0.015, "r²SCAN": 0.016, "PBEsol": 0.012}, "spin_in_its_sphere_in_HSE06": {"s": 0.002, "p": 0.01}, "isotropic_a_MHz": {"HSE06": 11.2, "DD-PBE0": 11.0, "r²SCAN": 12.6, "PBEsol": 8.76}, "core's_part_of_a_in_HSE06_MHz": -2.05, "axial_b_MHz": {"HSE06": 2.1, "DD-PBE0": 2.07, "r²SCAN": 2.21, "PBEsol": 1.68}, "principal_values_in_HSE06_MHz": [15.4, 9.17, 9.03], "axis_of_b_in_HSE06": "0.62 -0.62 -0.49"}, {"nucleus": "¹³C", "count": 2, "place_Å": "2.20 -2.20 0.42", "from_the_nearest_atom_with_the_most_spin_Å": 1.52, "neighbours": "4 C at 1.52 to 1.55 Å", "spin_on_each_atom": {"HSE06": -0.002, "DD-PBE0": -0.001, "r²SCAN": -0.003, "PBEsol": 0.001}, "spin_in_its_sphere_in_HSE06": {"s": -0.001, "p": -0.005}, "isotropic_a_MHz": {"HSE06": -9.15, "DD-PBE0": -8.4, "r²SCAN": -9.22, "PBEsol": -5.7}, "core's_part_of_a_in_HSE06_MHz": 0.81, "axial_b_MHz": {"HSE06": 0.55, "DD-PBE0": 0.57, "r²SCAN": 0.54, "PBEsol": 0.54}, "principal_values_in_HSE06_MHz": [-9.97, -9.43, -8.04], "axis_of_b_in_HSE06": "0.71 -0.71 -0.03"}, {"nucleus": "¹³C", "count": 4, "place_Å": "-2.25 0.45 1.37", "from_the_nearest_atom_with_the_most_spin_Å": 1.51, "neighbours": "4 C at 1.51 to 1.56 Å", "spin_on_each_atom": {"HSE06": 0.003, "DD-PBE0": 0.004, "r²SCAN": 0.003, "PBEsol": 0.006}, "spin_in_its_sphere_in_HSE06": {"s": -0.001}, "isotropic_a_MHz": {"HSE06": -6.68, "DD-PBE0": -5.93, "r²SCAN": -6.23, "PBEsol": -3.44}, "core's_part_of_a_in_HSE06_MHz": -0.12, "axial_b_MHz": {"HSE06": 1.43, "DD-PBE0": 1.43, "r²SCAN": 1.53, "PBEsol": 1.2}, "principal_values_in_HSE06_MHz": [-8.31, -7.93, -3.81], "axis_of_b_in_HSE06": "-0.61 -0.16 0.78"}], "agreement_between_methods": {"about": "Each is against HSE06. The overlap is 1 − Σ|s − s′|/Σ(|s| + |s′|) over all atoms, and is 1 where their spins are the same. The counts and the mean are over the shells above that have a principal value of 5 MHz or more in HSE06, and the mean is of the changes' sizes, in the principal value whose axis lies nearest to that of HSE06's largest.", "DD-PBE0": {"overlap_of_the_atoms'_spins": 0.98, "shells_with_the_same_sign_of_a": "7 of 7", "same_strongest_shell": true, "mean_change_in_the_largest_principal_value_percent": 6}, "r²SCAN": {"overlap_of_the_atoms'_spins": 0.96, "shells_with_the_same_sign_of_a": "7 of 7", "same_strongest_shell": true, "mean_change_in_the_largest_principal_value_percent": 8}, "PBEsol": {"overlap_of_the_atoms'_spins": 0.85, "shells_with_the_same_sign_of_a": "7 of 7", "same_strongest_shell": true, "mean_change_in_the_largest_principal_value_percent": 32}}, "host_crystal": {"space_group": "Fd-3m", "primitive_cell_Å": ["0.0000 1.7799 -1.7799", "-1.7799 -1.7799 0.0000", "0.0000 1.7799 1.7799"], "supercell_matrix": [[-3, 0, 3], [-3, 0, -3], [-3, -6, -3]], "nearest_image_Å": 10.7}, "run_times": ["a rough start in PBEsol or PBEsol+U, an HSE06 relaxation, and the couplings in HSE06 and then in the three other methods, in VASP (215 atoms): 1,709 s on 16 vCPUs (Intel Xeon)."]}